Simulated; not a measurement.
{"formula": "Ta2FeNi", "space_group": "Amm2", "property": "plasma frequency and Fermi velocity", "method": {"name": "r²SCAN", "program": "The DFT code and BoltzTraP2 26.3.1", "known_error": "In our tests on 28 metals, its plasma frequencies missed the measured ones by 13% in the median and were mostly too high, most of all in the magnets Fe and FeSn, at 1.7 and 2.6 times the measured."}, "notes": ["BoltzTraP2 interpolated the bands from 4023 irreducible k-points. The sums over the Fermi surface are at 300 K, without spin–orbit coupling. The plasma frequency is Drude's, unscreened. All electrons are taken to have one mean free path λ, which isn't calculated. Correlations that make electrons heavier are left out.", "The remaining notes are on the crystal's structure and ground state.", "r²SCAN puts the magnetic metals Cr, Fe and Co too low in energy beside many of their compounds, so one that has been made can seem unstable, most of all where that element is among its competing phases."], "values": {"plasma_frequency_eV": 2.25, "rms_fermi_velocity_1e5_m_per_s": 3.04, "resistivity_times_mean_free_path_1e-16_ohm_m2": 34.7, "lowest_plasma_frequency_eV": 1.82, "highest_plasma_frequency_eV": 2.59, "resistivity_times_mean_free_path_along_best_axis_1e-16_ohm_m2": 27.1, "resistivity_times_mean_free_path_along_worst_axis_1e-16_ohm_m2": 54.0}, "structure": {"cell": {"a": 4.026, "b": 2.972, "c": 9.496}, "sites": [["Ta", "2a", 0, 0, 0], ["Ta", "2b", 0.5, 0, 0.2884], ["Fe", "2a", 0, 0, 0.7386], ["Ni", "2b", 0.5, 0, 0.5625]], "relaxed_in": "r²SCAN", "starting_structure": "a calculated one from the Alexandria database"}, "ground_state": {"method": "r²SCAN", "program": "dft", "energy_above_hull_meV_per_atom": 124, "magnetic_order": "none"}, "notes_on_the_results": {"notes": ["The plasma frequency is 2.59 eV along b, 2.28 along a and 1.82 along c, with a root mean square of 2.25. On their own k-mesh, these sums have 0.30 states per eV and atom at the Fermi level.", "The resistivity times λ is 27.1 × 10⁻¹⁶ Ω m² along b, 32.2 along a and 54.0 along c, with a harmonic mean of 34.7."]}, "run_times": {"this_property": ["r²SCAN single point with band energies, 5 runs (4 atoms, 756 k-points): from 17 s (bands at 228 k-points) to 23 s (bands at 320 k-points) on 4 vCPUs, summing to 95 s.", "r²SCAN single point with band energies, 3 runs (4 atoms, 756 k-points): from 12 s (bands at 1,458 k-points) to 14 s (bands at 2,011 k-points) on 16 vCPUs (AMD EPYC), summing to 38 s.", "BoltzTraP2, band interpolation and Boltzmann transport, 3 runs (4 atoms, 4 bands): from 4 s (228 irreducible k-points) to 11 s (1,458 irreducible k-points) on 4 vCPUs (AMD EPYC), summing to 20 s.", "BoltzTraP2, band interpolation and Boltzmann transport (4 atoms, 4 bands, 4,023 irreducible k-points): 60 s on 32 vCPUs (AMD EPYC).", "Together these used 50 vCPU-minutes."]}}